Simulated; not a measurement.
{"formula": "La3BO3N2", "space_group": "Pnma", "property": "electronic permittivity and Born charges", "method": {"name": "HSE06 perturbation theory, with the ions held, on the structure from r²SCAN", "program": "dft", "known_error": "In our tests of HSE06 on 19 crystals without moments, the electronic permittivity was typically 2% from the measured one, and at worst 35% too low."}, "notes": ["The indices and the reflectance, at normal incidence, hold well below the gap and above the vibrations, and the polarisability is by Clausius and Mossotti's relation. A single permittivity is a mean over directions, and the single index and the reflectance follow from the mean electronic permittivity. The principal indices are listed lowest first, and the birefringence is their spread.", "Tensors have x along a and y in the plane of a and b, and a Born tensor is that of the atom at its site's listed position, with a row for each direction of the field. An element's sites are numbered in the structure's order.", "The structure's stability wasn't tested in HSE06.", "The remaining notes are on the crystal's structure and ground state.", "The gap in r²SCAN is typically 20 to 30% too narrow, by our tests."], "caution": "Some of these results are doubtful; see the notes after them.", "values": {"electronic_permittivity": 4.87, "refractive_index": 2.21, "principal_refractive_indices": [2.174, 2.194, 2.252], "birefringence": 0.078, "reflectance_below_the_gap": 0.142, "electronic_polarisability_Å3_per_formula_unit": 17.5, "electronic_permittivity_tensor": [[4.73, 0, 0], [0, 4.81, 0], [0, 0, 5.07]], "born_charges_e": [{"site": "La1", "mean": 4.24, "tensor": [[3.82, 0, -0.36], [0, 4.79, 0], [-0.22, 0, 4.12]]}, {"site": "La2", "mean": 4.2, "tensor": [[4.32, 0, -0.01], [0, 4.06, 0], [0.02, 0, 4.22]]}, {"site": "La3", "mean": 3.76, "tensor": [[3.62, 0, 0.1], [0, 3.85, 0], [0.02, 0, 3.81]]}, {"site": "B", "mean": 1.56, "tensor": [[2.14, 0, -0.15], [0, -0.29, 0], [0.01, 0, 2.83]]}, {"site": "O1", "mean": -2.28, "tensor": [[-3.11, 0, 0.04], [0, -1.49, 0], [0.09, 0, -2.23]]}, {"site": "O2", "mean": -2.91, "tensor": [[-2.86, 0, -0.54], [0, -3.04, 0], [-0.36, 0, -2.83]]}, {"site": "O3", "mean": -2.84, "tensor": [[-2.88, 0, 0.05], [0, -2.95, 0], [0.04, 0, -2.68]]}, {"site": "N1", "mean": -2.88, "tensor": [[-2.53, 0, 0.37], [0, -2.39, 0], [0.28, 0, -3.72]]}, {"site": "N2", "mean": -2.86, "tensor": [[-2.54, 0, 0.02], [0, -2.53, 0], [-0.07, 0, -3.51]]}]}, "structure": {"cell": {"a": 12.721, "b": 3.706, "c": 11.029}, "sites": [["La", "4c", 0.1146, 0.25, 0.1101], ["La", "4c", 0.1275, 0.25, 0.7253], ["La", "4c", 0.3844, 0.25, 0.9172], ["B", "4c", 0.2902, 0.25, 0.4181], ["O", "4c", 0.4032, 0.25, 0.4211], ["O", "4c", 0.4464, 0.25, 0.7102], ["O", "4c", 0.4668, 0.25, 0.1102], ["N", "4c", 0.2329, 0.25, 0.5319], ["N", "4c", 0.2384, 0.25, 0.3002]], "relaxed_in": "r²SCAN", "starting_structure": "a calculated one from the Materials Project"}, "ground_state": {"method": "r²SCAN", "program": "dft", "energy_above_hull_meV_per_atom": 7, "magnetic_order": "none"}, "notes_on_the_results": {"notes": ["Where the gap without exact exchange is narrow or closed, as it is here, HSE06's electronic permittivity can be far off."]}, "run_times": {"this_property": ["HSE06 single point (36 atoms, 20 k-points): 44 s on 16 vCPUs (AMD EPYC).", "HSE06 DFPT permittivity and Born charges with their ground state (36 atoms, 20 k-points, further k-points of its own for the field's response): 2.6 min on 32 vCPUs (AMD EPYC).", "Together these used 95 vCPU-minutes."]}}